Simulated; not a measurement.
{"formula": "Cs3H2I", "space_group": "P-3m1", "property": "relaxed structure and formation energy", "method": {"name": "r²SCAN+rVV10", "program": "dft"}, "notes": ["A learned potential took the relaxation's first steps, and DFT finished it. No distortion of lower symmetry was looked for, except any that an order of spins or orbitals brings, so the crystal may be unstable against one.", "The values with spin–orbit coupling rest on a further run, with no atom moved. All the others leave it out.", "The hull is built from a list of measured and predicted phases of these elements, in the same method. Most of those were relaxed by a learned potential and then loosely by DFT, which in a few left the potential's cell as it was.", "The formation energy leaves out zero-point energy, which matters with so much hydrogen.", "A label such as Cs1 counts that element's sites, in the structure's order.", "The formation energy is relative to bcc Cs, H₂ molecules and solid I₂.", "Our list of phases has no other structure of this formula, so none was compared.", "The gap in r²SCAN+rVV10 is typically 20 to 30% too narrow, by our tests."], "values": {"formation_energy_eV_per_atom": -0.755, "energy_above_hull_meV_per_atom": 46, "cohesive_energy_eV_per_atom": 2.16, "band_gap_eV": 2.95, "gap_is_direct": true, "least_direct_gap_eV": 2.95, "density_g_per_cm3": 3.77, "volume_Å3_per_atom": 38.71, "magnetic_order": "none", "formation_energy_with_spin_orbit_eV_per_atom": -0.751, "band_gap_with_spin_orbit_eV": 2.93, "least_direct_gap_with_spin_orbit_eV": 2.93, "dimensions_of_bonding": 3, "is_polar": false, "nearest_neighbours_Å": {"Cs–H": 3.22, "Cs–I": 3.75}, "neighbours": {"Cs1": "6 H at 3.22 Å [CsH₆ octahedron, angles 84 to 96°]", "Cs2": "3 H at 3.22 Å and 3 I at 3.75 Å [CsH₃I₃ octahedron, uneven bonds, angles 79 to 96°]", "H": "6 Cs at 3.22 Å", "I": "6 Cs at 3.75 Å"}, "lowest_mixture_of_other_formulas": [{"formula": "CsH", "space_group": "Pm-3m", "share_of_atoms": 0.667, "formation_energy_eV_per_atom": -0.3, "structure_is_from": "the Materials Project"}, {"formula": "CsI", "space_group": "Pm-3m", "share_of_atoms": 0.333, "formation_energy_eV_per_atom": -1.802, "structure_is_from": "the Materials Project"}], "energy_above_that_mixture_meV_per_atom": 46}, "structure": {"cell": {"a": 4.784, "c": 11.718}, "sites": [["Cs", "1a", 0, 0, 0], ["Cs", "2d", "1/3", "2/3", 0.2834], ["H", "2d", "1/3", "2/3", 0.8584], ["I", "1b", 0, 0, 0.5]], "relaxed_in": "r²SCAN+rVV10", "before_relaxation": {"source": "a calculated one from the Open Quantum Materials Database", "space_group": "P-3m1", "cell": {"a": 4.81, "c": 12.118}, "sites": [["Cs", "1a", 0, 0, 0], ["Cs", "2d", "1/3", "2/3", 0.2896], ["H", "2d", "1/3", "2/3", 0.855], ["I", "1b", 0, 0, 0.5]]}}, "notes_on_the_results": {"notes": ["The CsH in the mixture lies 7 meV per atom below a measured form, which is in space group Fm-3m (COD 9008622).", "The relaxed crystal is itself among the listed phases, one from OQMD.", "No moments survive from a start with parallel spins.", "The band gap is direct, at Γ."], "on_the_method": {"known_error": "On compounds with a large volume per atom in our tests, it missed measured formation enthalpies by 0.06 eV per atom and volumes by 1.7% on average. Its competing phases and elements may have used any of our builds. Put on one zero, their energies agreed within 0.13 meV per atom in nine of ten, but about one magnetic run in fifty ended in another state."}}, "run_times": {"relaxation_and_ground_state": ["The learned potential PET-MAD, first guess at the structure, which DFT may not use (6 atoms): 12 s on 4 vCPUs (AMD EPYC).", "r²SCAN+rVV10 single point, 2 runs (6 atoms): 3 s (36 k-points) and 7 s (50 k-points, spin-polarised) on 4 vCPUs.", "r²SCAN+rVV10 relaxation (6 atoms, 50 k-points, 7 steps): 8 s on 4 vCPUs (AMD EPYC).", "r²SCAN+rVV10 relaxation (6 atoms, 243 k-points, 2 steps): 6 s on 16 vCPUs (Intel Xeon).", "r²SCAN+rVV10 single point with band energies, 2 runs (6 atoms, 50 k-points): 3 s (bands at 19 k-points) and 4 s (bands at 51 k-points) on 4 vCPUs (AMD EPYC).", "r²SCAN+rVV10+SOC single point with band energies (6 atoms, 36 k-points, bands at 7 k-points): 5 s on 4 vCPUs (AMD EPYC).", "Together these used 4.4 vCPU-minutes."]}}